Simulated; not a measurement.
{"formula": "SrNbF7", "space_group": "P2_1/m", "property": "phonon spectrum", "method": {"name": "harmonic phonons by finite displacements in r²SCAN", "program": "The DFT code for the forces and phonopy 4.13 for the interpolation, with our own scripts for the force constants and sums", "known_error": "In our tests of r²SCAN on insulators without moments, the highest optical frequency at Γ, without any longitudinal shift, was typically 1.3% from the measured one (91 crystals) and the entropy at 298 K 1.2% (62), with nine in ten within about 6 and 4%, but one soft polar mode was 30% too low."}, "notes": ["The force constants are from frozen waves at 8 distinct wavevectors, on a superlattice that is at least 9 Å across.", "The LO–TO splitting is from Born charges and ε∞ found by perturbation theory with r²SCAN.", "The optical frequencies at Γ are without the shift of the longitudinal modes.", "On a superlattice under 10 Å across the displacements may be off by 5% or more, since it has few of the long waves on which they rest.", "The sums over the modes are given whether or not the crystal survives to each temperature, and leave out anharmonicity and thermal expansion.", "An instability between the calculated wavevectors could be missed, as could a weak one to a uniform strain.", "The Debye temperature is that of a Debye spectrum with the same mean frequency, and can lie far from the usual one, which rests on the sound waves.", "The dispersion's lines are in the reciprocal axes of the conventional cell, and run from Γ up to the wave that doubles the primitive cell. A point with * is interpolated, which is least sure for the lowest branches, and can make a real mode imaginary. At ζ = 0 the longitudinal modes have their shift for that direction. On a superlattice under 10 Å across, a low mode with * can be off by half or more, as one was in our test of HfVGe.", "Wavevectors q are in the reciprocal axes of the conventional cell.", "The remaining notes are on the crystal's structure and ground state.", "The gap of a halide in r²SCAN is typically 25 to 35% too narrow, by our tests."], "structure": {"cell": {"a": 4.872, "b": 7.216, "c": 6.716, "beta": 94.32}, "sites": [["Sr", "2e", 0.0312, 0.25, 0.3193], ["Nb", "2e", 0.4642, 0.25, 0.783], ["F", "2e", 0.1667, 0.25, 0.9546], ["F", "2e", 0.5812, 0.25, 0.5055], ["F", "2e", 0.6491, 0.25, 0.0525], ["F", "4f", 0.1908, 0.0756, 0.6418], ["F", "4f", 0.325, 0.5267, 0.2153]], "relaxed_in": "r²SCAN", "starting_structure": "a calculated one from the Open Quantum Materials Database"}, "values": {"has_imaginary_modes": false, "highest_frequency_cm-1": 686, "optical_frequencies_at_gamma_cm-1": [46, 79, 85, 87, 89, 96, 97, 100, 104, 118, 123, 127, 134, 139, 145, 155, 159, 170, 174, 246, 276, 277, 277, 287, 289, 296, 303, 310, 310, 323, 328, 338, 339, 350, 375, 377, 380, 414, 433, 436, 447, 462, 479, 512, 533, 576, 586, 599, 612, 642, 646], "highest_longitudinal_frequency_at_gamma_cm-1": 686, "frequencies_at_zone_boundary_cm-1": {"q = (1/2, 1/2, 1/2)": [44, 44, 76, 76, 88, 88, 101, 101, 110, 110, 114, 114, 128, 128, 146, 146, 150, 150, 158, 158, 170, 170, 240, 240, 282, 282, 297, 297, 303, 303, 320, 320, 330, 330, 345, 345, 351, 351, 376, 376, 419, 419, 457, 457, 479, 479, 531, 531, 586, 586, 619, 619, 640, 640], "q = (0, 0, 1/2)": [51, 62, 63, 65, 67, 77, 86, 103, 106, 111, 112, 116, 126, 126, 134, 137, 138, 141, 148, 148, 171, 171, 254, 275, 281, 282, 287, 292, 297, 307, 308, 308, 309, 322, 339, 351, 355, 370, 373, 379, 415, 442, 444, 445, 447, 465, 549, 554, 598, 599, 599, 641, 648, 663], "q = (0, 1/2, 0)": [52, 52, 58, 58, 78, 78, 97, 97, 104, 104, 107, 107, 119, 119, 137, 137, 142, 142, 151, 151, 172, 172, 257, 257, 282, 282, 288, 288, 308, 308, 316, 316, 321, 321, 338, 338, 366, 366, 376, 376, 431, 431, 441, 441, 467, 467, 524, 524, 579, 579, 642, 642, 660, 660], "q = (0, 1/2, 1/2)": [53, 53, 74, 74, 91, 91, 100, 100, 101, 101, 107, 107, 115, 115, 135, 135, 145, 145, 158, 158, 177, 177, 261, 261, 279, 279, 286, 286, 302, 302, 308, 308, 318, 318, 342, 342, 364, 364, 375, 375, 429, 429, 446, 446, 451, 451, 534, 534, 571, 571, 642, 642, 670, 670], "q = (1/2, 0, 0)": [54, 64, 65, 91, 95, 97, 101, 103, 111, 119, 119, 127, 137, 137, 140, 146, 149, 155, 156, 161, 166, 180, 225, 255, 278, 282, 289, 289, 312, 312, 314, 317, 324, 324, 341, 342, 344, 370, 371, 373, 412, 424, 454, 459, 469, 494, 521, 527, 580, 585, 590, 631, 643, 673], "q = (1/2, 1/2, 0)": [66, 66, 76, 76, 89, 89, 104, 104, 119, 119, 124, 124, 130, 130, 142, 142, 147, 147, 154, 154, 172, 172, 237, 237, 282, 282, 301, 301, 311, 311, 315, 315, 327, 327, 334, 334, 358, 358, 371, 371, 419, 419, 458, 458, 478, 478, 524, 524, 591, 591, 621, 621, 643, 643], "q = (1/2, 0, 1/2)": [67, 71, 72, 76, 89, 92, 93, 99, 100, 106, 121, 126, 132, 133, 141, 146, 149, 155, 156, 158, 168, 168, 233, 253, 282, 288, 289, 295, 303, 308, 316, 319, 330, 331, 341, 344, 354, 366, 366, 371, 411, 425, 454, 455, 463, 500, 536, 545, 585, 585, 594, 629, 644, 645]}, "dispersion_cm-1": {"(ζ, 0, 0)": {"ζ = 0": [0, 0, 0, 46, 79, 85, 87, 89, 96, 97, 100, 104, 123, 127, 134, 139, 145, 155, 157, 162, 174, 184, 246, 276, 277, 277, 287, 296, 298, 303, 310, 313, 325, 328, 338, 346, 350, 375, 379, 380, 414, 436, 437, 447, 462, 482, 533, 548, 576, 586, 612, 633, 646, 679], "ζ = 1/4*": [40, 50, 52, 65, 92, 92, 96, 96, 99, 102, 110, 120, 126, 130, 140, 145, 147, 153, 155, 167, 171, 178, 236, 264, 277, 282, 288, 289, 306, 307, 315, 320, 323, 326, 340, 343, 347, 373, 374, 377, 413, 427, 449, 451, 467, 484, 530, 542, 577, 583, 601, 632, 644, 676], "ζ = 1/2": [54, 64, 65, 91, 95, 97, 101, 103, 111, 119, 119, 127, 137, 137, 140, 146, 149, 155, 156, 161, 166, 180, 225, 255, 278, 282, 289, 289, 312, 312, 314, 317, 324, 324, 341, 342, 344, 370, 371, 373, 412, 424, 454, 459, 469, 494, 521, 527, 580, 585, 590, 631, 643, 673]}, "(0, ζ, 0)": {"ζ = 0": [0, 0, 0, 46, 79, 85, 89, 90, 96, 97, 104, 118, 123, 124, 127, 134, 139, 145, 159, 170, 174, 181, 246, 276, 277, 279, 289, 294, 303, 306, 310, 310, 323, 328, 339, 346, 350, 375, 377, 380, 428, 433, 437, 447, 462, 479, 512, 533, 576, 599, 612, 641, 646, 681], "ζ = 1/4*": [27, 32, 54, 60, 71, 74, 90, 94, 100, 100, 107, 118, 122, 126, 130, 133, 138, 140, 156, 167, 170, 177, 249, 268, 278, 283, 288, 291, 304, 309, 310, 315, 322, 324, 340, 340, 357, 372, 376, 379, 429, 432, 438, 445, 463, 475, 515, 531, 576, 587, 632, 644, 645, 676], "ζ = 1/2": [52, 52, 58, 58, 78, 78, 97, 97, 104, 104, 107, 107, 119, 119, 137, 137, 142, 142, 151, 151, 172, 172, 257, 257, 282, 282, 288, 288, 308, 308, 316, 316, 321, 321, 338, 338, 366, 366, 376, 376, 431, 431, 441, 441, 467, 467, 524, 524, 579, 579, 642, 642, 660, 660]}, "(0, 0, ζ)": {"ζ = 0": [0, 0, 0, 46, 79, 85, 87, 89, 96, 100, 104, 104, 118, 123, 127, 134, 139, 145, 155, 161, 174, 215, 246, 276, 277, 277, 287, 291, 296, 303, 310, 312, 327, 328, 338, 350, 352, 375, 377, 380, 414, 433, 437, 447, 462, 484, 533, 561, 576, 586, 612, 639, 646, 668], "ζ = 1/4*": [32, 34, 55, 56, 73, 81, 94, 94, 102, 106, 108, 114, 117, 117, 130, 131, 139, 144, 153, 154, 171, 200, 250, 277, 278, 279, 290, 290, 295, 305, 309, 310, 318, 325, 343, 346, 354, 373, 375, 380, 414, 434, 441, 447, 458, 470, 543, 558, 588, 590, 608, 640, 646, 666], "ζ = 1/2": [51, 62, 63, 65, 67, 77, 86, 103, 106, 111, 112, 116, 126, 126, 134, 137, 138, 141, 148, 148, 171, 171, 254, 275, 281, 282, 287, 292, 297, 307, 308, 308, 309, 322, 339, 351, 355, 370, 373, 379, 415, 442, 444, 445, 447, 465, 549, 554, 598, 599, 599, 641, 648, 663]}}, "density_of_states": {"bin_width_cm-1": 40, "percent_of_modes": [0, 7, 14, 15, 4, 1, 4, 14, 9, 5, 4, 7, 1, 3, 4, 3, 4, 0]}, "mean_frequency_cm-1": 291, "mean_frequency_by_element_cm-1": {"Sr": 125, "Nb": 294, "F": 314}, "debye_temperature_of_the_mean_frequency_K": 558, "widest_gap_cm-1": 31, "branch_groups": [{"branches": 22, "range_cm-1": [0, 215], "kinetic_energy_percent": {"F": 61, "Sr": 27, "Nb": 12}}, {"branches": 18, "range_cm-1": [225, 380], "kinetic_energy_percent": {"F": 90}}, {"branches": 6, "range_cm-1": [411, 500], "kinetic_energy_percent": {"F": 98}}, {"branches": 8, "range_cm-1": [512, 686], "kinetic_energy_percent": {"F": 80, "Nb": 20}}], "zero_point_energy_meV_per_atom": 54.1, "vibrational_free_energy_meV_per_atom": {"50 K": 54, "100 K": 51, "200 K": 39, "298 K": 17, "600 K": -86, "1000 K": -280}, "vibrational_entropy_J_per_K_mol_atoms": {"50 K": 2.3, "100 K": 7.4, "200 K": 16.9, "298 K": 24.5, "600 K": 40.1, "1000 K": 52.4}, "isochoric_heat_capacity_J_per_K_mol_atoms": {"50 K": 4.7, "100 K": 10.2, "200 K": 17.3, "298 K": 20.6, "600 K": 23.7, "1000 K": 24.5}, "isochoric_specific_heat_at_298_K_J_per_g_K": 0.591, "mean_on_site_force_constant_N_per_m": {"Sr": 96, "Nb": 698, "F": 143}, "rms_displacement_along_one_axis_at_298_K_Å": {"Sr": 0.095, "Nb": 0.081, "F": 0.128}, "rms_displacement_along_one_axis_at_0_K_Å": {"Sr": 0.042, "Nb": 0.035, "F": 0.066}, "rms_displacement_by_axis_at_298_K_Å": {"Sr": {"a": 0.102, "b": 0.095, "c": 0.088}, "Nb": {"a": 0.08, "b": 0.084, "c": 0.079}, "F": {"a": 0.124, "b": 0.134, "c": 0.126}}}, "ground_state": {"method": "r²SCAN", "program": "dft", "energy_above_hull_meV_per_atom": 0, "magnetic_order": "none"}, "notes_on_the_results": {"notes": ["The zone's boundary is listed only where a wave doubles the cell. The softest mode there has 66% of its kinetic energy on F, 18% on Sr and 16% on Nb. F moves furthest."]}, "run_times": {"this_property": ["r²SCAN single point, 33 runs (18 atoms, 48 k-points): 16 to 22 s each on 4 vCPUs (AMD EPYC), summing to 10 min.", "r²SCAN single point, 104 runs (36 atoms, 24 k-points): 9 to 17 s each on 16 vCPUs (AMD EPYC), summing to 24 min.", "r²SCAN DFPT permittivity and Born charges with their ground state (18 atoms, 40 k-points, further k-points of its own for the field's response): 14 s on 16 vCPUs (AMD EPYC).", "phonopy, phonon spectrum and thermal properties from given force constants (18 atoms): 13 s on 4 vCPUs (Intel Xeon).", "phonopy, phonon density of states from given force constants (18 atoms): 5 s on 4 vCPUs (Intel Xeon).", "phonopy, phonon dispersion from given force constants (18 atoms): 1 s on 4 vCPUs (Intel Xeon).", "Together these used 7.2 vCPU-hours."]}}